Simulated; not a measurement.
{"formula": "WC", "space_group": "P-6m2", "property": "vacancy", "of": {"defect": "C vacancy", "charge": 0}, "method": {"name": "r²SCAN supercell, relaxed in a fixed cell", "program": "dft", "known_error": "In 25 pure metals the vacancy's energy was 0.3 eV from the measured one on average and up to 1.1 eV off; no alloy or metallic compound was checked, and of magnetic compounds only two oxides, whose O vacancies were 0.3 and 0.9 eV too high."}, "notes": ["It is in a supercell of 64 atoms that repeats every 9.6 Å.", "In the compound the chemical potential of C is at most its element's, and wherever it is lower, the vacancy costs less by as much.", "The values leave out spin–orbit coupling."], "structure": {"cell": {"a": 2.912, "c": 2.836}, "sites": [["W", "1a", 0, 0, 0], ["C", "1d", "1/3", "2/3", 0.5]], "relaxed_in": "r²SCAN", "starting_structure": "a measured one from the Crystallography Open Database"}, "values": {"formation_energy_with_its_atom_put_in_its_element_eV": 2.61, "the_same_with_no_atom_moved_eV": 2.75, "element_as": "graphite (space group P6_3/mmc)", "change_of_net_moment_muB": 0.0}, "ground_state": {"method": "r²SCAN", "program": "dft", "energy_above_hull_meV_per_atom": 0, "magnetic_order": "none"}, "notes_on_the_results": {"notes": ["Relaxing moves the nearest atoms: 6 W by 0.02 Å outwards on average.", "A learned potential (PET-OMat) gave DFT its first guess, and found no other low minimum by pushing the atoms around this vacancy."]}, "run_times": {"this_property": ["The learned potential PET-OMat, relaxations of a supercell with a vacancy (63 atoms, 1 defect position): 25 s on 16 vCPUs (AMD EPYC).", "r²SCAN relaxation in a fixed cell, 2 runs (3×3×3 k-mesh): 79 s (63 atoms, 5 steps) and 86 s (64 atoms, 3 steps) on 16 vCPUs (AMD EPYC).", "r²SCAN single point, 4 runs (63 atoms): from 29 s (3×3×3 k-mesh) to 4.1 min (6×6×6 k-mesh) on 16 vCPUs (AMD EPYC), summing to 8.3 min.", "r²SCAN single point, 2 runs (2 atoms): 2 s (864 k-points) and 12 s (6,912 k-points) on 4 vCPUs (AMD EPYC).", "Together these used 3.1 vCPU-hours.", "Its runs, timed or not, include those on the perfect crystal, but not any shared ones behind its element's energy."]}}